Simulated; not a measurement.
{"formula": "MnRh4Zn3", "space_group": "Pmmm", "property": "phonon-limited electrical resistivity", "method": {"name": "Harmonic phonons and their coupling to each spin's electrons by linear response in PBEsol, without spin–orbit coupling, and then the Boltzmann equation with the spins held in the ground state's order, whose result our own script scales to the converged plasma energies", "program": "dft", "known_error": "It leaves out magnons and disorder of the spins, and in our tests it gave 0.24 to 0.79 times the measured resistivities of seven magnets that are ordered at 300 K, and Fe's current a polarisation of 21%, against 77% measured in a film (arXiv:2412.20531)."}, "notes": ["The mesh of phonons stands for a supercell 12 Å wide.", "The resistivity that is given without an axis is the inverse of the conductivity's mean over directions, any mean free path is a mean too, and each plasma energy a root mean square.", "Magnons and disorder of the spins are left out. They add to the resistivity and mix the two spins' currents, the more so the nearer the ordering temperature is, which isn't calculated here.", "A magnet's phonons are interpolated plainly, with no correction from the mesh for the Fermi surface, which can put λ a fifth or more off.", "These numbers are for spins that are held in order, which can itself make directions differ. If the real crystal orders only below 300 K, or not at all, then at 300 K its current isn't polarised, and any disordered moments may scatter more than the phonons do.", "It's in PBEsol since we don't run r²SCAN's linear response on magnets.", "The remaining notes are on the crystal's structure and ground state.", "r²SCAN can give a metal moments that are too large, or that the real one lacks, and can choose the wrong order."], "caution": "Some of these results are doubtful; see the notes after them.", "values": {"resistivity_300K_microohm_cm": 13, "resistivity_by_axis_300K_microohm_cm": {"a": 9.6, "b": 13, "c": 19}, "current_weighted_mean_free_path_300K_nm": 11, "currents_spin_polarisation_towards_the_majority_percent": -37, "largest_size_of_that_polarisation_along_any_direction_percent": 57, "carriers_by_spin": {"majority": {"plasma_energy_eV": 2.7, "states_at_fermi_level_per_eV_per_atom": 0.29, "electron_phonon_coupling_lambda": 0.26, "transport_electron_phonon_coupling": 0.27}, "minority": {"plasma_energy_eV": 3.5, "states_at_fermi_level_per_eV_per_atom": 0.22, "electron_phonon_coupling_lambda": 0.18, "transport_electron_phonon_coupling": 0.19}}}, "structure": {"cell": {"a": 3.019, "b": 4.215, "c": 8.422}, "sites": [["Mn", "1a", 0, 0, 0], ["Rh", "1f", 0.5, 0.5, 0], ["Rh", "1h", 0.5, 0.5, 0.5], ["Rh", "2s", 0.5, 0, 0.2482], ["Zn", "1c", 0, 0, 0.5], ["Zn", "2r", 0, 0.5, 0.2504]], "relaxed_in": "r²SCAN", "starting_structure": "a calculated one from the Alexandria database"}, "ground_state": {"method": "r²SCAN", "program": "dft", "energy_above_hull_meV_per_atom": 7, "magnetic_order": "ferromagnetic"}, "notes_on_the_results": {"notes": ["The values aren't for the structure given, but for the one to which it relaxes again in PBEsol, where its volume is 2.1% smaller. The moments within its atoms' spheres are 17% below the ground state's, and its net moment is 3.45 μB per formula unit, against the ground state's 4.02.", "The current is shared between the spins by Ziman's formula, as if only phonons scattered, and no collision flipped a spin. Its polarisation is then −37% in the mean over directions, and runs from −57% to −19% with the direction.", "Any mean free path isn't scaled to the converged plasma energies, and its convergence wasn't checked. With an eighth of the points on the mesh for the Fermi surface, the resistivity differs by up to 1%. For any spin that carries much of the current, the full mesh's density of states is within 3% of the converged one. The phonons' own mesh wasn't refined. At q = (0, 0, 0.5), q = (0, 0.5, 0), q = (0, 0.5, 0.5), q = (0.5, 0, 0), q = (0.5, 0.5, 0) and q = (0.5, 0.5, 0.5) in the reciprocal axes of the cell that is given, where a distortion would double the primitive cell, the phonons are merely interpolated, so an instability there could be missed."]}, "run_times": {"this_property": ["PBEsol single point, 2 runs (8 atoms, spin-polarised): 8 s (80 k-points) and 48 s (840 k-points) on 4 vCPUs (Intel Xeon).", "PBEsol relaxation (8 atoms, 378 k-points, spin-polarised, 6 steps): 12 s on 16 vCPUs (Intel Xeon).", "PBEsol DFPT electron–phonon coupling with its ground state and Boltzmann resistivity (8 atoms, 486 k-points, 18-point q-mesh, 9,216-point fine k- and q-mesh, spin-polarised): 56 min on 60 vCPUs (Intel Xeon).", "Together these used 56 vCPU-hours."]}}